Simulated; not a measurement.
{"formula": "W2NCl9", "space_group": "P2_1/c", "property": "orbital make-up of the electronic states", "method": {"name": "r²SCAN+rVV10, with Löwdin's projections of the states", "program": "our DFT code", "known_error": "In our tests on 61 crystals, our DFT code and VASP agreed within 0.05 eV on a centre and 1 point on a share nine times in ten, but another choice of orbitals often changes a share by 10 to 60% of itself, and typically moves a centre by 0.1 eV, or by 0.3 for an early metal's d and 0.7 for a metal's p."}, "notes": ["Our DFT code projects the states on free atoms' orbitals, made orthogonal by Löwdin's method, and our own script averages over energy, so counts and shares are approximate.", "A shell's centre is the mean energy of the middle 80% of its filled states, over all its element's atoms, and its marks are the means around their 10% and 90% points. Its count includes its share of the bonds, so a formally empty shell has one too.", "What a shell has below the lowest energy that is counted, as in the 2s bands of N, O and F, is left out, so its count can be short.", "Energies are from the valence-band top, and states are counted down to −12 eV. A shell may have gaps between its marks, so its centre is a mean and needn't be a level. Weight in a distant band can pull a mark far out, and the centre too.", "The shares of the highest filled and the lowest empty state are means over any states that are degenerate with them. Those within 0.3 eV can differ, since a flatter band nearby can outweigh that state.", "The rest of the states lies in shells that aren't named, such as most elements' outer s, or in no orbital, as between the atoms. Most metals' empty p shells aren't projected on, so their neighbours' counts and shares take in part of that weight.", "These states are calculated without spin–orbit coupling, which would split W 5d."], "caution": "The crystal's structure or ground state is in some doubt; see the notes after the results.", "values": {"filled_shells": {"W 5d": {"electrons_per_atom": 3.6, "centre_eV": -3.55, "lower_mark_eV": -4.7, "upper_mark_eV": -1.8}, "N 2p": {"electrons_per_atom": 3.7, "centre_eV": -2.94, "lower_mark_eV": -5.2, "upper_mark_eV": -0.3}, "Cl 3p": {"electrons_per_atom": 5.2, "centre_eV": -1.83, "lower_mark_eV": -4.0, "upper_mark_eV": -0.3}}, "shares_within_0.3_eV_of_the_valence_band_top_percent": {"Cl 3p": 89, "N 2p": 9, "W 5d": 2, "the rest": 1}, "shares_within_0.3_eV_of_the_conduction_band_bottom_percent": {"W 5d": 63, "Cl 3p": 35, "the rest": 2}, "shares_of_the_highest_filled_state_percent": {"Cl 3p": 83, "N 2p": 15, "W 5d": 2, "the rest": 1}, "shares_of_the_lowest_empty_state_percent": {"W 5d": 66, "Cl 3p": 32, "the rest": 2}}, "structure": {"cell": {"a": 8.426, "b": 16.747, "c": 11.853, "beta": 134.98}, "sites": [["W", "4e", 0.1962, 0.0914, 0.1497], ["W", "4e", 0.1921, 0.188, 0.6507], ["N", "4e", 0.1916, 0.1947, 0.1466], ["Cl", "4e", -0.0062, 0.5734, 0.2795], ["Cl", "4e", -0.0008, 0.6964, 0.7783], ["Cl", "4e", 0.1421, 0.6902, 0.1129], ["Cl", "4e", 0.1592, 0.5752, 0.6221], ["Cl", "4e", 0.202, 0.0518, 0.6651], ["Cl", "4e", 0.3594, 0.0737, 0.0584], ["Cl", "4e", 0.3787, 0.1899, 0.5754], ["Cl", "4e", 0.4734, 0.6988, 0.5872], ["Cl", "4e", 0.4705, 0.5695, 0.095]], "relaxed_in": "r²SCAN+rVV10", "starting_structure": "a calculated one from the Materials Project"}, "ground_state": {"method": "r²SCAN+rVV10", "program": "our DFT code", "energy_above_hull_meV_per_atom": 1, "magnetic_order": "none"}, "notes_on_the_results": {"notes": ["The remaining notes are on the crystal's structure and ground state.", "In our tests on crystals of molecules, so narrow a gap in r²SCAN+rVV10 was typically 25 to 40% narrower than HSE06's."]}, "run_times": {"this_property": ["Our DFT code, r²SCAN+rVV10 single point with density of states (48 atoms, 3×3×3 k-mesh, 196-point k-mesh for the density of states): 6.5 min on 16 vCPUs (Intel Xeon)."]}}